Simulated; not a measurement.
{"formula": "NdVO4", "space_group": "I4_1/amd", "property": "the optical frequencies, with the atoms that move in each", "method": {"name": "lattice dynamics at Γ, starting from the crystal as relaxed in r²SCAN+rVV10", "program": "our DFT code", "run_in": "r²SCAN+rVV10", "as_run": ["Our DFT code calculated the vibrations at Γ from displacements in r²SCAN+rVV10, for the relaxed crystal."], "in_general": "The harmonic frequencies at the zone centre of the primitive cell are calculated in the ground state's own method and magnetic order, for a metal or an insulator. They leave out the longitudinal shift, anharmonicity and the rest of the zone, so they can't show that a crystal is stable. Against 15 or more crystals' measurements, r²SCAN's and HSE06's highest frequency was typically 2 or 3% off, more if soft. Our DFT code gives the force constants, or VASP the forces on displaced atoms, from which our own scripts take them. The scripts impose the crystal's symmetry and the acoustic sum rule, and find the modes.", "caveats": ["Our PAW files hold the 4f electrons of Nd in the core, as those of a trivalent ion, so its 4f moments and levels are left out unless a method treats that shell by name."]}, "notes": ["Our DFT code calculated the vibrations at Γ from displacements in r²SCAN+rVV10, for the relaxed crystal."], "values": {"lowest_optical_vibration_at_Γ_in_cm⁻¹": 72, "highest_vibration_at_Γ_without_the_longitudinal_shift_in_cm⁻¹": 905}, "structure": {"origin_choice": 2, "cell": {"a": 7.332, "c": 6.429}, "sites": [["Nd", "4a", 0, 0.75, 0.125], ["V", "4b", 0, 0.25, 0.375], ["O", "16h", 0, 0.0702, 0.2061]], "relaxed_in": "r²SCAN+rVV10", "starting_structure": "a measured one from the Crystallography Open Database"}, "notes_on_the_results": {"notes": ["Optical vibrations at Γ in cm⁻¹, each with the element that has the largest share of its kinetic energy: 72 (100% O), 116 (×2, 51% Nd), 130 (85% Nd), 157 (×2, 56% O), 158 (100% O), 172 (×2, 40% O), 231 (45% O), 250 (50% O), 251 (×2, 61% O), 264 (100% O), 273 (×2, 91% O), 305 (×2, 77% O), 335 (100% O), 380 (×2, 89% O), 389 (100% O), 453 (68% O), 457 (100% O), 481 (77% O), 793 (×2, 67% O), 818 (62% O), 824 (67% O), 831 (×2, 69% O), 893 (100% O), 905 (100% O). In a polar crystal these are the transverse frequencies.", "Each element's frequency in cm⁻¹, if one of its atoms moved in every primitive cell, all in step, with the other atoms held, as a root mean square over sites and directions: Nd 151, V 515 and O 496. The root mean square of all the frequencies at Γ, with the three acoustic ones as zero, is 460 cm⁻¹."]}, "run_times": {"this_calculation": ["Our DFT code, r²SCAN+rVV10 finite-difference Γ-point phonons with their ground state (12 atoms, 4×4×4 k-mesh): 3.5 min on 16 vCPUs (Intel Xeon)."]}}